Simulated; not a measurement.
{"formula": "CaAc2H8", "space_group": "Immm", "property": "effective masses", "method": {"name": "r²SCAN without spin–orbit coupling or phonons, as the bare bands' conductivity masses, averaged over each edge's carriers at 300 K", "program": "The DFT code and BoltzTraP2 26.3.1", "known_error": "In our tests against HSE06 with spin–orbit coupling, r²SCAN's mean masses were 8% off for the electrons of 12 semiconductors and 13% off for the holes of nine, which were mostly too light."}, "notes": ["A carrier's mass is the harmonic mean over directions.", "The distance to the next band is the least at one k-point, among the states within 0.1 eV of the edge.", "Coordinates of k are in the reciprocal axes of the conventional cell.", "The remaining notes are on the crystal's structure and ground state.", "The gap in r²SCAN is typically 20 to 30% too narrow, by our tests."], "structure": {"cell": {"a": 4.177, "b": 5.468, "c": 12.39}, "sites": [["Ca", "2a", 0, 0, 0], ["Ac", "4i", 0, 0, 0.3251], ["H", "4h", 0, 0.2424, 0.5], ["H", "4j", 0.5, 0, 0.1954], ["H", "8l", 0, 0.2571, 0.1444]], "relaxed_in": "r²SCAN", "starting_structure": "a calculated one from the Alexandria database"}, "values": {"electron_mass_mₑ": 0.7, "electron_masses_by_direction_mₑ": {"along c": 0.54, "along a": 0.76, "along b": 0.9}, "electron_density_of_states_mass_mₑ": 1.1, "effective_density_of_conduction_states_at_300_K_per_cm3": 2.9e+19, "conduction_bottom_at": "near k = (0.37, 0, 1)", "distance_to_the_next_conduction_band_eV": 2.07, "hole_mass_mₑ": 0.6, "hole_masses_by_direction_mₑ": {"along a": 0.31, "along c": 0.85, "along b": 1.8}, "hole_density_of_states_mass_mₑ": 1.2, "effective_density_of_valence_states_at_300_K_per_cm3": 3.3e+19, "valence_top_at": "near k = (0, 0.17, 1)", "distance_to_the_next_valence_band_eV": 0.78}, "ground_state": {"method": "r²SCAN", "program": "dft", "energy_above_hull_meV_per_atom": 6, "magnetic_order": "none"}, "run_times": {"this_property": ["r²SCAN single point with band energies, 3 runs (11 atoms, 72 k-points): from 7 s (bands at 1 k-point) to 17 s (bands at 77 k-points) on 4 vCPUs (Intel Xeon), summing to 37 s.", "r²SCAN single point with band energies, 4 runs (11 atoms, 72 k-points): from 8 s (bands at 251 k-points) to 13 s (bands at 320 k-points) on 16 vCPUs (Intel Xeon), summing to 41 s.", "BoltzTraP2, band interpolation and Boltzmann transport (11 atoms, 2 bands, 634 irreducible k-points): 37 s on 4 vCPUs (AMD EPYC).", "Together these used 16 vCPU-minutes."]}}